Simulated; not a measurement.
{"formula": "ZrPdPt2", "space_group": "P4/mmm", "property": "orbital make-up of the electronic states", "method": {"name": "r²SCAN, with Löwdin's projections of the states", "program": "our DFT code", "known_error": "In our tests on 61 crystals, our DFT code and VASP agreed within 0.05 eV on a centre and 1 point on a share nine times in ten, but another choice of orbitals often changes a share by 10 to 60% of itself, and typically moves a centre by 0.1 eV, or by 0.3 for an early metal's d and 0.7 for a metal's p."}, "notes": ["Our DFT code projects the states on free atoms' orbitals, made orthogonal by Löwdin's method, and our own script averages over energy, so counts and shares are approximate.", "A shell's centre is the mean energy of the middle 80% of its filled states, over all its element's atoms, and its marks are the means around their 10% and 90% points. Its count includes its share of the bonds, so a formally empty shell has one too.", "Energies are from the Fermi level, and states are counted down to −12 eV, or −17 for Zr 4d. A shell may have gaps between its marks, so its centre is a mean and needn't be a level. Weight in a distant band can pull a mark far out, and the centre too.", "Densities of states are of both spins, and are converged to about 5%, except beside narrow peaks and in dips. Those at the Fermi level are averaged over about 0.1 eV, so beside a steep edge they take in its tail.", "The rest of the states lies in shells that aren't named, such as most elements' outer s, or in no orbital, as between the atoms. Most metals' empty p shells aren't projected on, so their neighbours' counts and shares take in part of that weight.", "These states are calculated without spin–orbit coupling, which would split Pt 5d."], "values": {"filled_shells": {"Zr 4d": {"electrons_per_atom": 2.8, "centre_eV": -4.44, "lower_mark_eV": -6.8, "upper_mark_eV": -1.8}, "Pd 4d": {"electrons_per_atom": 9.2, "centre_eV": -4.18, "lower_mark_eV": -6.3, "upper_mark_eV": -2.2}, "Pt 5d": {"electrons_per_atom": 9.0, "centre_eV": -4.4, "lower_mark_eV": -6.4, "upper_mark_eV": -2.2}}, "states_at_the_fermi_level_per_eV_per_atom": 0.13, "mean_states_per_eV_per_atom_in_ranges_from_the_fermi_level": {"−1.5 to 0 eV": 0.23, "−0.3 to 0 eV": 0.065, "0 to 0.3 eV": 0.42, "0 to 1.5 eV": 1.14}, "shares_at_the_fermi_level_percent": {"Zr 4d": 43, "Pt 5d": 12, "Pd 4d": 11, "the rest": 34}, "states_at_the_fermi_level_per_eV_per_atom_of_its_element": {"Zr 4d": 0.23, "Pd 4d": 0.056, "Pt 5d": 0.03}}, "structure": {"cell": {"a": 4.027, "c": 3.987}, "sites": [["Zr", "1a", 0, 0, 0], ["Pd", "1c", 0.5, 0.5, 0], ["Pt", "2e", 0, 0.5, 0.5]], "relaxed_in": "r²SCAN", "starting_structure": "a calculated one from the Open Quantum Materials Database"}, "ground_state": {"method": "r²SCAN", "program": "our DFT code", "energy_above_hull_meV_per_atom": 0, "magnetic_order": "none"}, "notes_on_the_results": {"notes": ["Within 1.5 eV of the Fermi level the density of states, per eV and atom and averaged over about 0.1 eV, is highest (1.74) at +0.60 eV. It stays above half of that from +0.28 to +1.33 eV. Within 1.5 eV of the Fermi level it is lowest (0.028) at −0.35 eV."]}, "run_times": {"this_property": ["Our DFT code, r²SCAN single point with density of states (4 atoms, 9×9×9 k-mesh, 4,352-point k-mesh for the density of states): 22 s on 4 vCPUs (AMD EPYC)."]}}